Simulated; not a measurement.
{"formula": "ZnBeSe2", "space_group": "Cm", "property": "refractive index and optical absorption", "method": {"name": "r²SCAN by independent particles, moved to HSE06's gap, without excitons, local fields, phonons or spin–orbit coupling", "program": "dft", "known_error": "In our tests on 54 crystals with direct gaps over 1.2 eV, it missed the refractive index measured below the gap by 3% on average, while Abbe numbers were about a quarter too high, and absorption near the edge was often only half the measured."}, "notes": ["The onsets share the error of HSE06's gap. In our tests on 150 semiconductors to which it gave 1 to 4 eV, HSE06 missed the measured gap by 0.3 eV on average, and was up to about 1 eV too narrow in ionic ones.", "The remaining notes are on the crystal's structure and ground state.", "The gap in r²SCAN is typically 20 to 30% too narrow, by our tests."], "caution": "Some of these results are doubtful; see the notes after them.", "structure": {"cell": {"a": 14.188, "b": 3.81, "c": 6.641, "beta": 117.47}, "sites": [["Zn", "2a", 0, 0, 0], ["Zn", "2a", 0.2423, 0, 0.9102], ["Be", "2a", 0.4933, 0, 0.4895], ["Be", "2a", 0.7495, 0, 0.4188], ["Se", "2a", 0.0499, 0, 0.6962], ["Se", "2a", 0.3108, 0, 0.3231], ["Se", "2a", 0.5685, 0, 0.2525], ["Se", "2a", 0.8082, 0, 0.7921]], "relaxed_in": "r²SCAN", "starting_structure": "a calculated one from the Alexandria database"}, "values": {"refractive_index_at_long_wavelengths": 2.4, "electronic_permittivity": 5.77, "refractive_index_at_589_nm": 2.51, "refractive_index_at_589_nm_by_polarisation": {"along b": 2.48, "at 31° from a": 2.51, "at 58° from c": 2.53}, "birefringence_at_long_wavelengths": 0.039, "birefringence_at_589_nm": 0.045, "abbe_number": 19, "onset_of_direct_absorption_at_1_per_μm_eV": 3.6, "onset_above_band_gap_eV": 0.08, "onset_of_direct_absorption_at_10_per_μm_eV": 4.56, "direct_absorption_at_589_nm_per_μm": 0, "efficiency_of_an_ideal_solar_cell_0.5_μm_thick_by_direct_absorption_percent": 0.9}, "ground_state": {"method": "r²SCAN", "program": "dft", "energy_above_hull_meV_per_atom": 36, "magnetic_order": "none"}, "notes_on_the_results": {"notes": ["Every transition is moved up by 0.49 eV, which makes the least direct gap 3.51 eV, as in HSE06. That is also its band gap.", "The transition across r²SCAN's least direct gap, at Γ, is allowed: its Kane energy 2|p|²/m is 3.93 eV, as a mean over polarisations. Another strong transition lies only 0.07 eV higher, and isn't counted.", "Some polarisation reaches 1 per μm at 3.54 eV, and at 3.79 eV all of them do, a spread of 0.25 eV. The first polarisation lies along b and the last at 41° from c, 90° apart.", "Up to 11 eV, the mean ε₂, smoothed by 0.1 eV, has a peak of 13 at 6.9 eV.", "Spin–orbit coupling, which is left out, narrows the band gap by 0.10 eV, and may move the onsets by as much."]}, "run_times": {"this_property": ["HSE06 single point with band energies (8 atoms, 36 k-points, bands at 2 k-points): 13 s on 16 vCPUs (AMD EPYC).", "r²SCAN single point with independent-particle optics (8 atoms, 120 k-points, 60-point k-mesh for the optics, 78 bands, k·p interpolation between the k-points): 44 s on 4 vCPUs (Intel Xeon).", "r²SCAN single point with independent-particle optics (8 atoms, 120 k-points, 1 k-point for the optics, 16 empty bands): 25 s on 4 vCPUs (Intel Xeon).", "Together these used 8.1 vCPU-minutes."]}}